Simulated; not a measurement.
{"formula": "LiPaIr", "space_group": "P4/nmm", "property": "relaxed structure and formation energy", "method": {"name": "r²SCAN", "program": "dft", "known_error": "On compounds of Pa to Cm in our tests, with or without rVV10, it missed over 50 measured formation enthalpies by 0.07 to 0.08 eV per atom and 147 volumes by 2.2% on average. Its competing phases and elements may have used any of our builds. Put on one zero, their energies agreed within 0.13 meV per atom in nine of ten, but about one magnetic run in fifty ended in another state."}, "notes": ["A learned potential took the relaxation's first steps, and DFT finished it. No distortion of lower symmetry was looked for, except any that an order of spins or orbitals brings, so the crystal may be unstable against one.", "The values with spin–orbit coupling rest on a further run, with no atom moved. All the others leave it out. With Pa to Cm we haven't tested the coupling's effect on the formation energy against measurement, and it can differ much between functionals and between programs.", "The hull is built from a list of measured and predicted phases of these elements, in the same method. Most of those were relaxed by a learned potential and then loosely by DFT, which in a few left the potential's cell as it was.", "In our tests the cohesive energies of 22 transition metals missed by 0.4 eV per atom on average, and a compound carries its elements' errors in proportion.", "In our tests the cohesive energies of Th to Cm missed by up to 1 eV per atom.", "The states at the Fermi level are averaged over about 0.1 eV.", "The formation energy is relative to bcc Li, tetragonal Pa and fcc Ir.", "Our list of phases has no other structure of this formula, so none was compared.", "Few compounds of Pa have been made, so a missing competing phase is likelier than usual.", "Protactinium has no stable isotope, so this crystal is radioactive.", "DFT can miss strong correlation in the 5f bands of protactinium, so the real states at the Fermi level may be quite different."], "values": {"formation_energy_eV_per_atom": -0.709, "energy_above_hull_meV_per_atom": 0, "cohesive_energy_eV_per_atom": 5.73, "band_gap_eV": 0.0, "states_at_fermi_level_per_eV_per_atom": 0.49, "unenhanced_sommerfeld_coefficient_mJ_per_K2_per_mol_of_atoms": 1.15, "density_g_per_cm3": 12.33, "volume_Å3_per_atom": 19.31, "magnetic_order": "none", "formation_energy_with_spin_orbit_eV_per_atom": -0.719, "band_gap_with_spin_orbit_eV": 0.0, "states_at_fermi_level_with_spin_orbit_per_eV_per_atom": 0.51, "dimensions_of_bonding": 3, "is_polar": false, "nearest_neighbours_Å": {"Li–Li": 2.72, "Pa–Ir": 2.74}, "neighbours": {"Li": "4 Li at 2.72 Å, 4 Ir at 2.96 Å and 4 Pa at 3.20 Å [distorted cuboctahedron]", "Pa": "5 Ir (4 at 2.74 and 1 at 3.01 Å), 4 Li at 3.20 Å and 8 Pa (4 at 3.84 and 4 at 3.85 Å)", "Ir": "5 Pa (4 at 2.74 and 1 at 3.01 Å) and 4 Li at 2.96 Å"}, "shortest_distances_of_other_pairs_Å": {"Ir–Ir": 3.85}, "lowest_mixture_of_other_formulas": [{"formula": "PaIr", "space_group": "Cmcm", "share_of_atoms": 0.667, "formation_energy_eV_per_atom": -0.969, "structure_is_by_analogy": true}, {"formula": "Li", "share_of_atoms": 0.333}], "energy_above_that_mixture_meV_per_atom": -63}, "structure": {"origin_choice": 2, "cell": {"a": 3.853, "c": 7.804}, "sites": [["Li", "2a", 0.75, 0.25, 0], ["Pa", "2c", 0.25, 0.25, 0.327], ["Ir", "2c", 0.25, 0.25, 0.7126]], "relaxed_in": "r²SCAN", "before_relaxation": {"source": "a guess, made by putting other elements into another crystal's structure, and relaxing or resizing it with learned potentials", "space_group": "P4/nmm", "origin_choice": 2, "cell": {"a": 3.85, "c": 7.91}, "sites": [["Li", "2a", 0.75, 0.25, 0], ["Pa", "2c", 0.25, 0.25, 0.3289], ["Ir", "2c", 0.25, 0.25, 0.7144]]}}, "notes_on_the_results": {"notes": ["The relaxed crystal is itself among the listed phases, one built by analogy with a form of LiPuIr.", "No lower state came from starting with parallel or opposed spins."]}, "run_times": {"relaxation_and_ground_state": ["The learned potential PET-MAD, first guess at the structure, which DFT may not use (6 atoms): 11 s on 4 vCPUs (AMD EPYC).", "r²SCAN single point, 13 runs: from 4 s (6 atoms, 294 k-points, light settings) to 12 s (12 atoms, 196 k-points, spin-polarised, light settings) on 4 vCPUs (AMD EPYC), summing to 85 s.", "r²SCAN single point (12 atoms, 192 k-points, spin-polarised, light settings): 9 s on 16 vCPUs (AMD EPYC).", "r²SCAN relaxation (6 atoms, 300 k-points, 7 steps): 9 s on 4 vCPUs (AMD EPYC).", "r²SCAN single point with band energies (6 atoms, 384 k-points, bands at 175 k-points): 7 s on 4 vCPUs (AMD EPYC).", "r²SCAN single point with density of states (6 atoms, 216 k-points, 1,728-point k-mesh for the density of states): 6 s on 4 vCPUs (AMD EPYC).", "r²SCAN+SOC single point with density of states (6 atoms, 216 k-points, 1,728-point k-mesh for the density of states): 8 s on 16 vCPUs (AMD EPYC).", "Together these used 12 vCPU-minutes."]}}